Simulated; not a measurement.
{"material": "amorphous Sr₀.₉Ga₀.₁O₁.₀₅ on GaN", "family": "amorphous insulators on GaN and silicon carbide", "design": {"channel": "GaN", "host": "Sr", "guest": "Ga", "share": 0.1, "nitrogen": 0}, "what": "one cell of amorphous Sr₀.₉Ga₀.₁O₁.₀₅", "formula": "Ga6Sr49O58", "method": "Quenched from the melt with the learned potential PET-MAD, which also gave the vibrations, and relaxed with its cell in r²SCAN (our DFT code). The gap with vibrations is from one snapshot, so its difference from the gap at rest is noisy. A gap is at Γ. It passes over one filled level for every 20 anions, and up to as many empty ones that are spread over fewer than ten atoms. Our DFT code is version 0.2.0, and VASP is version 6.6.1, in our patched build r10. PET-MAD gives forces in two ways, as the gradient of its energy and by a quicker direct prediction, which needn't agree with it. This cell was quenched with the gradient, and the glasses in the method's own check against measurements with the direct forces. The optical permittivity is from r²SCAN in VASP.", "check_against_measurements": {"summary": "Barriers for holes were compared with 18 photoemission values from three groups, mostly of simple oxides on GaN. A change of insulator within one group's values was 0.63 eV off, against 1.03 eV for predicting no change, but among the metal oxides alone it was hardly better than predicting no change. Barriers for electrons failed the same check (1.6 eV off, no better than no change), and oxynitrides, the interface's own dipole and the other properties are unchecked.", "properties": {"barrier for holes": {"bar": "missed, with an error in a change of 0.63 eV, where 0.5 was allowed and predicting no change gives 1.03", "least_change_taken_as_resolved": "0.65 eV"}}, "failed": {"barrier for electrons": "an error in a change of 1.63 eV, against a bar of 0.50 and 1.60 for predicting no change"}}, "known_limit": "Against 12 measured cases on GaN and SiC, ten of this method's conduction edges were within about 0.8 eV, as often high as low. MgO's was about 3 eV too low, and that of an oxide of Al and Ti 1.5 eV too high. So a change in the barrier for electrons between insulators was no better than predicting none.", "caveats": ["By our own rule, a cell is partly crystallised if its cations' strongest Bragg peak is over half a perfect crystal's. Glassy ones have 0.15 to 0.4 of it, and some lie between.", "The hybrid's gaps of these glasses can miss those of real films by about 2 eV either way. Silica's is 9.9 eV against a measured 8.9 (Afanas'ev and Stesmans, 2000), and MgO's barriers on GaN are 2.3 eV for holes and 0.1 for electrons, against a measured 1.2 and 2.8 (Supardan and colleagues, 2019)."], "quench_ps": 13.8, "partly_crystallised": false, "density_g_cm3": 4.248, "optical_permittivity_zz": 3.196, "gap_ev": {"r2scan": 2.587, "hse06": 3.549, "dielectric_dependent_pbe0": 4.805, "dielectric_dependent_pbe0_with_vibrations": 4.46}, "cations": {"Ga": {"anions_around": 4.0, "median_bond_angstrom": 1.859}, "Sr": {"anions_around": 5.061, "median_bond_angstrom": 2.505}}, "largest_force_left_ev_angstrom": 0.055, "structure_from_learned_potential": {"lattice_angstrom": [[12.999, 0.0, 0.0], [0.0, 12.999, 0.0], [0.0, 0.0, 12.999]], "sites_fractional": [["O", 0.2285, 0.047, 0.6911], ["O", 0.4116, 0.9889, 0.4133], ["O", 0.6754, 0.0532, 0.4277], ["Sr", 0.4582, 0.6393, 0.5997], ["O", 0.0614, 0.3295, 0.2314], ["Sr", 0.9761, 0.6388, 0.6796], ["Sr", 0.302, 0.3544, 0.9314], ["Sr", 0.1403, 0.3395, 0.3991], ["Sr", 0.4492, 0.5838, 0.908], ["Sr", 0.1916, 0.1079, 0.0743], ["Sr", 0.7546, 0.2299, 0.7554], ["O", 0.3952, 0.4648, 0.5936], ["O", 0.8477, 0.5078, 0.6228], ["O", 0.0964, 0.8719, 0.0069], ["O", 0.1259, 0.3211, 0.5909], ["Sr", 0.9359, 0.5153, 0.9399], ["Sr", 0.5769, 0.3217, 0.9184], ["Sr", 0.1874, 0.4082, 0.139], ["O", 0.5711, 0.7026, 0.7841], ["Sr", 0.1242, 0.9639, 0.3329], ["O", 0.7543, 0.4779, 0.3652], ["Sr", 0.9666, 0.3695, 0.672], ["Sr", 0.1599, 0.6031, 0.3624], ["Sr", 0.9648, 0.7874, 0.8886], ["O", 0.8867, 0.7682, 0.5313], ["O", 0.7063, 0.6681, 0.1593], ["O", 0.0624, 0.4997, 0.7575], ["Sr", 0.9912, 0.1701, 0.2425], ["Sr", 0.4235, 0.4176, 0.4114], ["Sr", 0.7129, 0.6881, 0.9515], ["O", 0.7251, 0.8586, 0.3224], ["O", 0.8185, 0.2343, 0.2525], ["Ga", 0.5973, 0.9925, 0.6832], ["O", 0.113, 0.403, 0.9524], ["O", 0.268, 0.4617, 0.3038], ["O", 0.5004, 0.0882, 0.6443], ["Sr", 0.5725, 0.8866, 0.4173], ["O", 0.6073, 0.8325, 0.9712], ["Ga", 0.8931, 0.0409, 0.7409], ["O", 0.8629, 0.3696, 0.8506], ["O", 0.9014, 0.9689, 0.862], ["Ga", 0.5176, 0.8136, 0.8605], ["O", 0.3888, 0.771, 0.9091], ["O", 0.5756, 0.32, 0.4906], ["Sr", 0.79, 0.9639, 0.5358], ["Sr", 0.628, 0.6316, 0.3354], ["Sr", 0.6808, 0.454, 0.5448], ["Sr", 0.3835, 0.5971, 0.2078], ["Ga", 0.1449, 0.5183, 0.8722], ["O", 0.5275, 0.4868, 0.268], ["O", 0.6248, 0.6324, 0.5255], ["O", 0.1408, 0.1353, 0.3934], ["Sr", 0.7715, 0.0436, 0.2776], ["O", 0.3298, 0.7744, 0.6435], ["Sr", 0.0765, 0.7153, 0.1077], ["Sr", 0.7381, 0.4978, 0.7897], ["O", 0.1989, 0.8568, 0.469], ["O", 0.6294, 0.8851, 0.5975], ["Sr", 0.9944, 0.2541, 0.9153], ["Sr", 0.0492, 0.8507, 0.585], ["O", 0.253, 0.9806, 0.2022], ["Sr", 0.9336, 0.9625, 0.068], ["Sr", 0.1059, 0.1399, 0.5904], ["Sr", 0.3849, 0.0855, 0.8111], ["Sr", 0.24, 0.7274, 0.7992], ["Ga", 0.2506, 0.7352, 0.5323], ["Sr", 0.2809, 0.8734, 0.0445], ["O", 0.3805, 0.4824, 0.0504], ["O", 0.0836, 0.8097, 0.7534], ["O", 0.3361, 0.6725, 0.439], ["O", 0.2284, 0.7118, 0.2085], ["Sr", 0.9102, 0.425, 0.2624], ["O", 0.7481, 0.0118, 0.0958], ["Sr", 0.4781, 0.3123, 0.6605], ["O", 0.0253, 0.4813, 0.4085], ["Sr", 0.6592, 0.4877, 0.1182], ["O", 0.5009, 0.7666, 0.2665], ["O", 0.9423, 0.6553, 0.2582], ["Sr", 0.3431, 0.9544, 0.5837], ["O", 0.533, 0.947, 0.804], ["O", 0.2769, 0.5324, 0.822], ["O", 0.0932, 0.632, 0.9394], ["Sr", 0.6564, 0.321, 0.316], ["Sr", 0.8899, 0.8109, 0.3407], ["O", 0.9526, 0.971, 0.2692], ["O", 0.8429, 0.6595, 0.8168], ["Sr", 0.3198, 0.1175, 0.3125], ["O", 0.0009, 0.1362, 0.0552], ["Sr", 0.4398, 0.3334, 0.1656], ["O", 0.6249, 0.5194, 0.9417], ["O", 0.4435, 0.2461, 0.3268], ["O", 0.2665, 0.0222, 0.936], ["O", 0.6866, 0.1762, 0.9073], ["O", 0.2843, 0.2597, 0.0927], ["Sr", 0.7142, 0.7289, 0.6513], ["Sr", 0.6985, 0.994, 0.9136], ["Sr", 0.7601, 0.2023, 0.0738], ["Sr", 0.3373, 0.8293, 0.3171], ["O", 0.8864, 0.7449, 0.0537], ["Ga", 0.8468, 0.6477, 0.1511], ["O", 0.1398, 0.653, 0.5662], ["O", 0.9559, 0.004, 0.6189], ["Sr", 0.1212, 0.9807, 0.8328], ["O", 0.4212, 0.266, 0.834], ["O", 0.9465, 0.1744, 0.7503], ["Sr", 0.5292, 0.1439, 0.4644], ["Sr", 0.6356, 0.8408, 0.1568], ["Sr", 0.2165, 0.4779, 0.6373], ["O", 0.8533, 0.5125, 0.1017], ["O", 0.6355, 0.3667, 0.7272], ["Sr", 0.8845, 0.5796, 0.4528], ["O", 0.7422, 0.0396, 0.7093], ["O", 0.6162, 0.3091, 0.1108]]}, "structure_after_r2scan": {"lattice_angstrom": [[12.83, -0.055, 0.039], [-0.055, 13.094, 0.277], [0.039, 0.277, 13.129]], "sites_fractional": [["O", 0.2305, 0.0433, 0.6901], ["O", 0.4139, 0.9864, 0.4141], ["O", 0.6773, 0.0494, 0.427], ["Sr", 0.4492, 0.6351, 0.5914], ["O", 0.0609, 0.3339, 0.2326], ["Sr", 0.9739, 0.6405, 0.682], ["Sr", 0.3054, 0.3529, 0.933], ["Sr", 0.1422, 0.339, 0.3965], ["Sr", 0.4496, 0.5846, 0.907], ["Sr", 0.1954, 0.1083, 0.0726], ["Sr", 0.7522, 0.232, 0.7553], ["O", 0.395, 0.4612, 0.5862], ["O", 0.8454, 0.5111, 0.6239], ["O", 0.0998, 0.8651, 0.002], ["O", 0.1285, 0.3226, 0.5895], ["Sr", 0.9351, 0.51, 0.9407], ["Sr", 0.5772, 0.321, 0.9191], ["Sr", 0.1896, 0.4096, 0.1349], ["O", 0.5752, 0.7065, 0.793], ["Sr", 0.1238, 0.9678, 0.3351], ["O", 0.7559, 0.478, 0.3707], ["Sr", 0.9675, 0.3715, 0.6696], ["Sr", 0.1611, 0.6025, 0.3592], ["Sr", 0.9627, 0.7867, 0.8888], ["O", 0.8805, 0.7787, 0.5364], ["O", 0.7026, 0.6659, 0.1568], ["O", 0.0634, 0.4981, 0.7556], ["Sr", 0.9927, 0.1728, 0.2393], ["Sr", 0.4241, 0.4126, 0.4093], ["Sr", 0.7116, 0.6873, 0.9509], ["O", 0.7232, 0.8554, 0.3179], ["O", 0.818, 0.235, 0.251], ["Ga", 0.5972, 0.9931, 0.6852], ["O", 0.1157, 0.3968, 0.9496], ["O", 0.2695, 0.4638, 0.2998], ["O", 0.5, 0.0888, 0.644], ["Sr", 0.5751, 0.8833, 0.4196], ["O", 0.6089, 0.833, 0.9725], ["Ga", 0.8934, 0.0451, 0.7415], ["O", 0.8612, 0.3667, 0.8522], ["O", 0.9056, 0.971, 0.8628], ["Ga", 0.5182, 0.8151, 0.8641], ["O", 0.3877, 0.7709, 0.9132], ["O", 0.5785, 0.3171, 0.4927], ["Sr", 0.7924, 0.9673, 0.5409], ["Sr", 0.6282, 0.6313, 0.3324], ["Sr", 0.6766, 0.4565, 0.5461], ["Sr", 0.3851, 0.5984, 0.2023], ["Ga", 0.1464, 0.5141, 0.8688], ["O", 0.5298, 0.4857, 0.2663], ["O", 0.6207, 0.6361, 0.5231], ["O", 0.143, 0.1373, 0.3921], ["Sr", 0.7697, 0.0413, 0.2755], ["O", 0.3222, 0.7667, 0.6423], ["Sr", 0.0779, 0.7091, 0.1024], ["Sr", 0.7383, 0.4973, 0.7898], ["O", 0.1966, 0.8599, 0.4695], ["O", 0.6272, 0.8886, 0.6012], ["Sr", 0.9959, 0.2511, 0.9102], ["Sr", 0.0476, 0.8565, 0.5881], ["O", 0.2533, 0.9818, 0.2026], ["Sr", 0.9352, 0.9602, 0.0699], ["Sr", 0.108, 0.1414, 0.5899], ["Sr", 0.3864, 0.0855, 0.8094], ["Sr", 0.2397, 0.7259, 0.8054], ["Ga", 0.2411, 0.7354, 0.5315], ["Sr", 0.2839, 0.8726, 0.0472], ["O", 0.3782, 0.4827, 0.051], ["O", 0.0824, 0.807, 0.7537], ["O", 0.328, 0.6737, 0.4409], ["O", 0.2309, 0.7146, 0.2041], ["Sr", 0.9097, 0.4268, 0.2654], ["O", 0.7492, 0.0119, 0.0954], ["Sr", 0.4763, 0.3093, 0.6606], ["O", 0.0256, 0.4778, 0.4085], ["Sr", 0.6607, 0.4861, 0.1173], ["O", 0.4987, 0.764, 0.2646], ["O", 0.9384, 0.6583, 0.2613], ["Sr", 0.3443, 0.9499, 0.5851], ["O", 0.532, 0.9483, 0.8061], ["O", 0.2804, 0.5313, 0.8189], ["O", 0.0949, 0.6243, 0.9372], ["Sr", 0.6582, 0.3211, 0.3201], ["Sr", 0.8898, 0.8118, 0.3442], ["O", 0.9511, 0.9733, 0.2708], ["O", 0.8457, 0.6539, 0.8227], ["Sr", 0.3236, 0.1165, 0.3101], ["O", 0.0025, 0.1362, 0.0563], ["Sr", 0.4413, 0.337, 0.168], ["O", 0.626, 0.5165, 0.9415], ["O", 0.4453, 0.2469, 0.3299], ["O", 0.2669, 0.0241, 0.9367], ["O", 0.6862, 0.1768, 0.9093], ["O", 0.2868, 0.2596, 0.098], ["Sr", 0.7094, 0.7293, 0.6489], ["Sr", 0.6997, 0.9959, 0.9156], ["Sr", 0.7602, 0.2025, 0.0733], ["Sr", 0.3366, 0.8288, 0.3163], ["O", 0.8864, 0.7526, 0.0567], ["Ga", 0.8455, 0.6519, 0.1529], ["O", 0.1259, 0.6532, 0.5579], ["O", 0.9582, 0.0091, 0.6226], ["Sr", 0.1228, 0.9765, 0.8339], ["O", 0.4214, 0.2644, 0.8352], ["O", 0.9444, 0.179, 0.7465], ["Sr", 0.5313, 0.1409, 0.4665], ["Sr", 0.6364, 0.8398, 0.1543], ["Sr", 0.215, 0.4797, 0.6334], ["O", 0.8572, 0.5199, 0.1037], ["O", 0.6333, 0.3693, 0.7272], ["Sr", 0.8897, 0.5795, 0.4533], ["O", 0.7418, 0.0424, 0.7112], ["O", 0.6165, 0.3094, 0.1097]]}, "run_times": ["r²SCAN and HSE06 on the channel's crystal in our DFT code (4 atoms): 11 s on 16 vCPUs (Intel Xeon).", "melt and quench of the insulator on the channel with PET-MAD, 10 runs (290 atoms): 1,496 to 3,274 s each on 16 vCPUs (AMD EPYC).", "r²SCAN relaxation of the stack in our DFT code, 10 runs (380 atoms): 614 to 1,552 s each on 16 vCPUs (Intel Xeon).", "melt, quench and vibrations of the glass with PET-MAD, on its energy's gradient, 6 runs (113 atoms): 4,533 to 4,594 s each on 4 vCPUs (AMD EPYC).", "r²SCAN relaxation of the glass in our DFT code, 6 runs (113 atoms): 132 to 461 s each on 16 vCPUs (AMD EPYC).", "levels of the glass in our DFT code, once with HSE06 and twice with dielectric-dependent PBE0, 6 runs (113 atoms): 362 to 611 s each on 16 vCPUs (AMD EPYC)."]}